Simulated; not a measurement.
{"formula": "C14H12Br2CoO6", "space_group": "C2/c", "property": "effective masses", "method": {"name": "r²SCAN+rVV10 without spin–orbit coupling or phonons, as the bare bands' conductivity masses, averaged over each edge's carriers at 300 K", "program": "The DFT code and BoltzTraP2 26.3.1"}, "notes": ["A carrier's mass is the harmonic mean over directions.", "The distance to the next band is the least at one k-point, among the states within 0.1 eV of the edge.", "A density-of-states mass is that of one band with both spins which would hold as many carriers.", "The moments are held in their order, which a real crystal may have lost at 300 K. Another order, even of nearly the same energy, can halve or double a heavy mass.", "Values are capped at 50 mₑ. A heavier mass is only rough, and the interpolation's noise can make it far too light.", "The remaining notes are on the crystal's structure and ground state.", "Without a U, the gap in r²SCAN+rVV10 of a compound with moments on an open d shell can be several times too narrow.", "r²SCAN+rVV10 can choose the wrong magnetic order, or give one to a crystal that really has none."], "caution": "Some of these results are doubtful; see the notes after them.", "values": {"electron_mass_mₑ": 4.5, "electron_masses_by_direction_mₑ": {"along b": 2.2, "at 2° from a": 4.9, "at 2° from the normal to the ab plane": "over 50"}, "electron_density_of_states_mass_mₑ": 4.3, "effective_density_of_conduction_states_at_300_K_per_cm3": 2.3e+20, "conduction_bottom_at": "Γ", "distance_to_the_next_conduction_band_of_its_spin_eV": 0.0, "distance_to_the_conduction_bottom_of_the_other_spin_eV": 0.02, "hole_mass_mₑ": "over 50", "hole_masses_by_direction_mₑ": {"along b": "over 50", "at 7° from c": "over 50", "at 7° from the normal to the bc plane": "over 50"}, "hole_density_of_states_mass_mₑ": 14, "effective_density_of_valence_states_at_300_K_per_cm3": 1.2e+21, "valence_top_at": "Γ", "distance_to_the_next_valence_band_of_its_spin_eV": 0.0, "distance_to_the_valence_top_of_the_other_spin_eV": 0.41}, "structure": {"cell": {"a": 29.37, "b": 4.564, "c": 11.573, "beta": 104.75}, "sites": [["Co", "4a", 0, 0, 0], ["H", "8f", -0.0018, 0.4193, 0.1522], ["H", "8f", 0.0434, 0.4561, 0.1149], ["H", "8f", 0.0746, 0.2429, 0.775], ["H", "8f", 0.1303, 0.433, 0.1403], ["H", "8f", 0.1395, 0.014, 0.2783], ["H", "8f", 0.1975, 0.3573, 0.0518], ["C", "8f", 0.0664, 0.1299, 0.8511], ["C", "8f", 0.095, 0.254, 0.5093], ["C", "8f", 0.0986, 0.0942, 0.4056], ["C", "8f", 0.1322, 0.4482, 0.5605], ["C", "8f", 0.1373, 0.1406, 0.3562], ["C", "8f", 0.1697, 0.4907, 0.5112], ["C", "8f", 0.1718, 0.3376, 0.4076], ["O", "8f", 0.0248, 0.3027, 0.1425], ["O", "8f", 0.031, 0.2126, 0.883], ["O", "8f", 0.0599, 0.2284, 0.5579], ["Br", "8f", 0.2233, 0.406, 0.3397]], "relaxed_in": "r²SCAN+rVV10", "starting_structure": "a measured one from the Crystallography Open Database"}, "ground_state": {"method": "r²SCAN+rVV10", "program": "dft", "energy_above_hull_meV_per_atom": 250, "magnetic_order": "ferromagnetic", "kind_of_order_is_decided_in_this_method": false}, "notes_on_the_results": {"notes": ["Electrons, whose edge lies at Γ: 2.24 mₑ along b, 4.90 at 2° from a and 56 at 2° from the normal to the ab plane, with a harmonic mean of 4.49. Their density-of-states mass, that of one band with both spins which would hold as many carriers as all their valleys do, is 4.32 mₑ. At the edge's own wavevector, the next band of its spin lies 0.04 eV higher. Among the states within 0.1 eV of the edge, that vertical distance falls to zero. The other spin's edge lies about 0.02 eV higher.", "Holes, whose edge lies at Γ: 59 mₑ along b, 450 at 7° from c and 2100 at 7° from the normal to the bc plane, with a harmonic mean of 150. Their density-of-states mass, that of one band with both spins which would hold as many carriers as all their valleys do, is 13.5 mₑ. At the edge's own wavevector, the next band of its spin lies 0.01 eV lower. Among the states within 0.1 eV of the edge, that vertical distance falls to zero. The other spin's edge lies about 0.41 eV lower.", "HSE06 puts the valence top in the other spin, so the holes' masses may differ from these.", "The gap of these bands, 1.42 eV, is well under HSE06's, 2.88, but HSE06 can overstate the gaps of such compounds, so either may be the nearer.", "The remaining notes are on the crystal's structure and ground state.", "Its volume ends 5% smaller than in the measured structure from which it began. The calculation leaves out thermal and zero-point expansion.", "The magnetic order is undecided, since the lowest states are too close to rank with confidence."], "on_the_method": {"known_error": "We have no test on magnets or on crystals of molecules or on bands as narrow as its electrons' and holes', whose masses depend strongly on the functional, and whose real carriers often hop as small polarons."}}, "run_times": {"this_property": ["r²SCAN+rVV10 single point with band energies, 5 runs (70 atoms, 80 k-points, spin-polarised): from 1.9 min (bands at 2 k-points) to 9.6 min (bands at 320 k-points) on 16 vCPUs, summing to 21 min.", "BoltzTraP2, band interpolation and Boltzmann transport (70 atoms, 15 bands, 100 irreducible k-points): 3 s on 4 vCPUs (AMD EPYC).", "Together these used 5.5 vCPU-hours."]}}